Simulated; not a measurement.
{"formula": "Ba2Y2O5", "space_group": "C2/m", "property": "lattice thermal conductivity", "of": {"temperature_K": 600}, "method": {"name": "the phonons' Boltzmann equation with three-phonon, four-phonon and isotope scattering, and wave-like tunnelling between branches, on forces from r²SCAN", "program": "The DFT code, phono3py 4.13 and FourPhonon 1.3, with our own scripts for the force constants", "known_error": "In our test of r²SCAN near 300 K on 7 crystals with such strongly damped phonons, it was typically a factor of 1.4 from the measured value, and mostly too low."}, "notes": ["The crystal is taken as perfectly ordered, and any mixing of its elements on one kind of site, as in a solid solution, would usually lower the conductivity, and greatly if their masses differ widely.", "The conductivity is a mean over directions, for the perfect lattice as it is at 0 K, whether or not that survives to this temperature.", "The force constants were fitted to the forces in 158 randomly displaced supercells, with Born charges found by perturbation theory with r²SCAN.", "The strongest bonds set the cubic forces' share, which says little of a loosely held atom.", "The carriers' medians are weighted by the heat that each mode carries, and that of the free path needn't be the product of the other two. These medians follow whichever modes still carry the heat, so more scattering can raise them.", "Branches are counted from the lowest at each wavevector.", "The phonons' mesh has 1,170 wavevectors, and a listed mode's share of the heat is that of all its equivalent wavevectors together. The modes nearest Γ also stand for the longer waves that the mesh misses, so their shares, and those of the lowest frequencies, depend on the mesh.", "Tunnelling between branches is in the conductivity, and is left out of the shares of the heat and of the medians.", "The grains' walls are taken to scatter every phonon. The values by axis within one grain have the bulk crystal's tunnelling.", "Wavevectors q are in the reciprocal axes of the conventional cell.", "The remaining notes are on the crystal's structure and ground state.", "The gap in r²SCAN is typically 20 to 30% too narrow, by our tests."], "caution": "Some of these results are doubtful; see the notes after them.", "structure": {"cell": {"a": 12.346, "b": 4.299, "c": 7.082, "beta": 123.71}, "sites": [["Ba", "4i", 0.3702, 0, 0.0214], ["Y", "4i", 0.1125, 0, 0.4132], ["O", "2a", 0, 0, 0], ["O", "4i", 0.1133, 0, 0.7265], ["O", "4i", 0.3442, 0, 0.6188]], "relaxed_in": "r²SCAN", "starting_structure": "a calculated one from the Alexandria database"}, "values": {"conductivity_W_per_m_K": 2.5, "conductivity_by_axis_W_per_m_K": {"a": 2.5, "b": 2.7, "c": 2.0}, "principal_conductivities_W_per_m_K": [2.0, 2.7, 2.8], "isotopically_pure_conductivity_W_per_m_K": 2.5, "conductivity_in_100_nm_grains_W_per_m_K": 2.0, "conductivity_by_axis_within_one_100_nm_grain_W_per_m_K": {"a": 2.0, "b": 2.1, "c": 1.6}, "frequency_below_which_heat_is_carried_in_100_nm_grains_cm-1": {"50%": 64, "90%": 266}, "percent_of_heat_by_the_lowest_three_branches_in_100_nm_grains": 66, "lattice_thermal_diffusivity_mm2_per_s": 1.1, "isochoric_heat_capacity_MJ_per_m3_K": 2.29, "heat_carriers": {"median_free_path_nm": 18, "median_speed_km_per_s": 2.8, "median_lifetime_ps": 5.7, "percent_of_heat_capacity_that_carries_half_the_heat": 0.63}, "frequency_below_which_heat_is_carried_cm-1": {"50%": 51, "90%": 202}, "percent_of_heat_by_frequency_cm-1": {"0 to 50": 48, "50 to 100": 31, "100 to 150": 7, "150 to 200": 4, "200 to 250": 2, "250 to 300": 1, "300 to 350": 2, "over 350": 5}, "percent_of_heat_by_branch": {"1": 19, "2": 34, "3": 21, "4": 3, "5": 4, "6": 2, "7 to 27": 16}, "modes_that_carry_the_most_heat": [{"branch": 2, "at": "q = (0, 1/13, 0)", "equivalent_wavevectors": 2, "frequency_cm-1": 20, "speed_km_per_s": 3.3, "lifetime_ps": 81, "percent_of_heat": 3.7}, {"branch": 2, "at": "q = (1/5, 0, 0)", "equivalent_wavevectors": 2, "frequency_cm-1": 22, "speed_km_per_s": 3.3, "lifetime_ps": 67, "percent_of_heat": 3.0}, {"branch": 2, "at": "q = (0, 0, 1/9)", "equivalent_wavevectors": 2, "frequency_cm-1": 20, "speed_km_per_s": 3.2, "lifetime_ps": 67, "percent_of_heat": 2.8}, {"branch": 3, "at": "q = (1/5, 0, −1/9)", "equivalent_wavevectors": 2, "frequency_cm-1": 32, "speed_km_per_s": 5.2, "lifetime_ps": 23, "percent_of_heat": 2.5}, {"branch": 3, "at": "q = (0, 1/13, 0)", "equivalent_wavevectors": 2, "frequency_cm-1": 32, "speed_km_per_s": 5.3, "lifetime_ps": 19, "percent_of_heat": 2.3}, {"branch": 3, "at": "q = (0, 1/13, 1/9)", "equivalent_wavevectors": 4, "frequency_cm-1": 49, "speed_km_per_s": 5.5, "lifetime_ps": 9.3, "percent_of_heat": 2.0}, {"branch": 3, "at": "q = (1/5, 1/13, 0)", "equivalent_wavevectors": 4, "frequency_cm-1": 51, "speed_km_per_s": 5.6, "lifetime_ps": 9.0, "percent_of_heat": 2.0}, {"branch": 1, "at": "q = (1/5, 0, 0)", "equivalent_wavevectors": 2, "frequency_cm-1": 19, "speed_km_per_s": 3.2, "lifetime_ps": 41, "percent_of_heat": 1.8}], "heat_capacity_weighted_anharmonic_linewidth_percent_of_frequency": 6.8, "cubic_forces_at_classical_thermal_displacements_percent_of_harmonic": 20, "four_phonon_percent_of_heat_carrying_phonons_scattering": 10, "tunnelling_percent_of_conductivity": 19}, "ground_state": {"method": "r²SCAN", "program": "dft", "energy_above_hull_meV_per_atom": 56, "magnetic_order": "none"}, "notes_on_the_results": {"notes": ["The direction of the lowest principal value lies along c.", "The conductivity would be 10% higher without four-phonon scattering, and unchanged in the relaxation-time approximation.", "Our own correction for the longest sound waves, which phono3py's mesh samples poorly, gives 12% of the conductivity.", "Tunnelling isn't calculated again for the mean values without four-phonon scattering, with one isotope of each element and in grains, but is held at 0.47 W/(m K).", "By the fitted force constants, the lowest optical mode at Γ is 86 cm⁻¹, with 91% of its kinetic energy on Ba; and the lowest mode of the waves that double the cell, at q = (1, 0, 1/2), is 54 cm⁻¹, with 59% of its kinetic energy on Ba, 30% on Y and 11% on O.", "At 600 K its phonons are strongly damped. Heat then also shifts their frequencies, which is left out, and can change the value by a third or more.", "A separate calculation of its harmonic spectrum, by frozen waves, found no imaginary mode at its own wavevectors.", "The remaining notes are on the crystal's structure and ground state.", "Another structure of this formula, one built by analogy in space group Pbam, lies 5 meV per atom below the crystal."]}, "run_times": {"this_property": ["Drawing of randomly displaced supercells: 1 s on 4 vCPUs (AMD EPYC).", "r²SCAN single point, 136 runs: from 8 s (27 atoms, 4 k-points) to 29 s (36 atoms, 2×2×2 k-mesh) on 4 vCPUs (AMD EPYC), summing to 39 min.", "r²SCAN single point, 26 runs (45 atoms): from 8 s to 15 s (both of those: 2×2×2 k-mesh) on 16 vCPUs (AMD EPYC), summing to 4.3 min.", "r²SCAN DFPT permittivity and Born charges with their ground state (9 atoms, 72 k-points, further k-points of its own for the field's response): 11 s on 16 vCPUs (AMD EPYC).", "phono3py and FourPhonon, phonon Boltzmann transport with three-phonon scattering and randomly sampled four-phonon processes, after a fit of force constants to given forces (9 atoms, 1,170 three-phonon q-points): 6.9 min on 16 vCPUs (AMD EPYC).", "Together these used 5.7 vCPU-hours."]}}